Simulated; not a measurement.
{"formula": "GaAsO4", "space_group": "P3_121", "property": "the elastic constants, and the bulk, shear and Young's moduli, in a hybrid", "method": {"name": "small strains in a hybrid, starting from the crystal as relaxed in r²SCANh", "program": "dft", "run_in": "r²SCANh", "as_run": ["The DFT code strained the relaxed crystal in r²SCANh. Its stresses are corrected for a coarse k-mesh by runs of r²SCAN."], "by_quantity": ["bulk modulus: r²SCANh, Hill's mean"], "in_general": "The crystal is strained slightly along each independent direction, in the hybrid that relaxed it and its own magnetic order. Each cell's atoms are relaxed on a coarse k-mesh, and r²SCAN's change of stress on a fine one corrects for that, except in a magnetic or correlated insulator, or where a strain nearly closes r²SCAN's gap. The moduli are Hill's means at 0 K. The DFT code relaxes the crystal and each strained cell's atoms, and gives the stresses. Our own scripts combine them and fit the constants."}, "notes": ["The DFT code strained the relaxed crystal in r²SCANh. Its stresses are corrected for a coarse k-mesh by runs of r²SCAN."], "values": {"bulk_modulus_in_GPa": 37, "shear_modulus_in_GPa": 23, "Young's_modulus_in_GPa": 58}, "structure": {"cell": {"a": 5.002, "c": 11.403}, "sites": [["Ga", "3a", 0.4511, 0, "1/3"], ["As", "3b", 0.4495, 0, "5/6"], ["O", "6c", 0.0826, 0.6833, 0.283], ["O", "6c", 0.1043, 0.7057, 0.7944]], "relaxed_in": "r²SCANh", "starting_structure": "a measured one from the Crystallography Open Database"}, "notes_on_the_results": {"notes": ["Elastic constants in GPa (atoms relaxed under strains of about 1%, x along a and y in the plane of a and b): C₁₁ = 55.4, C₁₂ = 21.9, C₁₃ = 23.6, C₃₃ = 99.4, C₄₄ = 29.4, C₁₄ = 0.3.", "A polycrystal, by Hill's mean: bulk modulus 37.4 GPa, shear modulus 23.5 GPa, Young's modulus 58.3 GPa, Poisson's ratio 0.24.", "Held at the hybrid's lattice and not its own, and with its atoms relaxed, r²SCAN gives a bulk modulus of 38.1 GPa and a shear modulus of 22.7 GPa."]}, "run_times": {"this_calculation": ["r²SCAN relaxation in a fixed cell for the elastic constants, 5 runs (18 atoms, 72 k-points): from 8 s (4 steps) to 54 s (6 steps) on 16 vCPUs, summing to 2.5 min.", "r²SCANh relaxation in a fixed cell for the elastic constants, 4 runs (18 atoms, 18 k-points, 3 steps): 13 to 20 s each on 16 vCPUs, summing to 67 s.", "r²SCAN single point for the elastic constants, 8 runs (18 atoms): from 8 s (18 k-points) to 18 s (72 k-points) on 4 vCPUs, summing to 92 s.", "Together these used 63 vCPU-minutes."]}}